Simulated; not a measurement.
{"series": "Rh(MeCp)(chd)* + O* → Rh(cyclo[CH2CHCHCHCHCH])(MeCp)* + OH* (MeCp is methylcyclopentadienyl, C6H7) (chd is 1,3-cyclohexadiene, C6H8) on Rh(111)", "what_changes": "the layer that covers the face", "about": "These values are gathered from the members' own records, and the series may have further members that aren't given here. A pair of members is compared in the methods that have both. The methods disagree on it if two put it in opposite orders, each by more than any stated margin, and it's otherwise too close to tell if one is within that margin. Signs are counted likewise. A percentage is null where the mean size is within the margin. Agreement between methods doesn't show that they're right.", "quantities": [{"quantity": "the top above the reactants, in eV", "methods_and_checks": ["Plane-wave PAW DFT. rev-vdW-DF2 made the structures and vibrations, from starts that learned potentials proposed, and r²SCAN+rVV10, optB88-vdW and RPBE are single points on those structures. optB88-vdW is close kin to rev-vdW-DF2, so their agreement shows little. RPBE has no dispersion, so it binds large fragments too weakly, to the slab and to each other. A star marks what is adsorbed. Energies are electronic, with no zero-point energy unless they say so. PET-MAD ran with D3 dispersion. A covered cell keeps its whole layer, and no barrier to getting through that is counted. Against 15 barriers of small molecules on Ru, Rh, Ir and NiAl, derived from measurements (three are those of functionals that match molecular beams, one of them RPBE), the mean absolute error was 0.41 eV (46% of the mean size) in rev-vdW-DF2, 0.50 (55%) in r²SCAN+rVV10, 0.35 (39%) in optB88-vdW and 0.16 (18%) in RPBE. On average rev-vdW-DF2 put the 7 from the gas 0.56 eV (77%) too low, the 5 splittings on the surface 0.29 eV (31%) too low and the 3 recombinations 0.28 eV (22%) too high. In rev-vdW-DF2, 29 differences between them of over 0.2 eV (0.87 on average) were 58% off, and 86% had the right sign. So rev-vdW-DF2 missed our pass mark (0.2 eV and 25%, with differences under 50% off and 85% right in sign). RPBE met it. Trends between faces are barely tested. No measured case had a halogen, a precursor or a large ligand, or was on Mo or a silicide. That check is of clean faces. Among spectators only two values were checked, water's binding among O on Ru and CO's barrier to burning among O on Rh (with 0.44 of a layer, against the measured 0.5), and the mean absolute error was 0.18 eV (20% of the mean size) in rev-vdW-DF2, 0.33 (37%) in r²SCAN+rVV10, 0.18 (21%) in optB88-vdW and 0.27 (30%) in RPBE. These are too few for a pass."], "members": [{"member": "none", "rev-vdW-DF2": 1.22, "r²SCAN+rVV10": 1.33, "optB88-vdW": 1.18, "RPBE": 1.22}, {"member": "O*, 12 in the cell, or 7.6 a nm²", "note": "Its own record lists doubts. ", "rev-vdW-DF2": 0.57, "r²SCAN+rVV10": 0.57, "optB88-vdW": 0.65, "RPBE": 0.64}], "agreement": {"margin": 0.05, "all methods but RPBE": {"on_each_member's_sign": {"agree": 2, "disagree": 0}, "on_each_pair's_order": {"agree": 1, "disagree": 0}}, "all methods": {"on_each_member's_sign": {"agree": 2, "disagree": 0}, "on_each_pair's_order": {"agree": 1, "disagree": 0}}, "r²SCAN+rVV10 against rev-vdW-DF2": {"on_each_member's_sign": {"agree": 2, "disagree": 0}, "on_each_pair's_order": {"agree": 1, "disagree": 0}, "mean_difference": 0.055, "mean_absolute_difference_as_percent_of_the_mean_size": 6.1, "mean_absolute_difference_in_changes_between_members_as_percent_of_their_mean_size": 16.9}, "optB88-vdW against rev-vdW-DF2": {"on_each_member's_sign": {"agree": 2, "disagree": 0}, "on_each_pair's_order": {"agree": 1, "disagree": 0}, "mean_difference": 0.02, "mean_absolute_difference_as_percent_of_the_mean_size": 6.7, "mean_absolute_difference_in_changes_between_members_as_percent_of_their_mean_size": 18.5}, "RPBE against rev-vdW-DF2": {"on_each_member's_sign": {"agree": 2, "disagree": 0}, "on_each_pair's_order": {"agree": 1, "disagree": 0}, "mean_difference": 0.035, "mean_absolute_difference_as_percent_of_the_mean_size": 3.9, "mean_absolute_difference_in_changes_between_members_as_percent_of_their_mean_size": 10.8}}}]}